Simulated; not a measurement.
{"property": "capture of carriers at a defect's level", "host": "rutile SnO₂", "formula": "SnO2", "space_group": "P4_2/mnm", "defect": "Rh on a site of Sn", "symbol": "Rh_Sn", "level": "(+1/0)", "series": ["Capture at the levels of Rh_Sn in rutile SnO₂", "Capture at the (+1/0) level of Rh_Sn in rutile SnO₂, alone and with a neighbouring defect", "Capture at the (+1/0) level of defects on a site of Sn in rutile SnO₂", "Capture at the (+1/0) level of Rh on a cation's site, in several hosts"], "method": "Every value is calculated by DFT, and not measured, in our plane-wave PAW DFT code. Each is under its method's name: the screened hybrid HSE06; DD-r²SCAN, which is r²SCAN with a share of 1/ε∞ = 0.243 of unscreened exact exchange; the middle-range hybrid HISS; or plain r²SCAN, whose gap is too narrow. The cell has 120 sites, on r²SCAN's lattice, with one mean-value k-point and smooth cutoffs centred on 510 eV (HSE06 and HISS) and 540 eV (DD-r²SCAN and r²SCAN). Each charge's start came from a search of many sites, shapes and spins in r²SCAN and HSE06. HSE06 relaxed those starts. To find two states that a downhill path joins, one charge's structure is then given the other charge and relaxed. Each method relaxed both states at those spins, and followed each along the line through the minima, with closed shells kept unpolarised. Lower electronic states were searched for at both minima's structures, and not at the other points. The points take a looser SCF tolerance than the default, which moved a test's energy by under 0.2 meV. Where the carrier leaves its orbital on the defect, the difference of the two curves is extended as a straight line. Levels have Kumagai and Oba's correction (Phys. Rev. B 89, 195205), and count from that method's own band edges. The ions beyond the cell are added, as a second vibration that a point charge displaces, to the relaxation energies, Huang–Rhys factors, light, barriers and cross-sections. Cross-sections follow Alkauskas, Yan and Van de Walle (Phys. Rev. B 90, 075202), on each method's anharmonic curves. All take HSE06's electron–phonon coupling with the bands within 26 meV of the edge, uncorrected for the cell's charge, and a point charge's Sommerfeld factor at HSE06's harmonic mean mass. That analysis is by our own code. There is no spin–orbit coupling, dispersion term, vibrational entropy or narrowing of the gap by vibrations.", "lab_check": {"result": "This kind missed most of the marks that were set before it was compared with measurements. Only its levels passed. The figures are HSE06's, mostly for Si, Ge and GaN, and no gate oxide or silicon nitride was checked.", "levels": "Passed in HSE06 and DD-r²SCAN, and missed in the other two. 55 of 57 were found, and missed by 0.13 eV on average (10% of the gap), and by up to 0.67. DD-r²SCAN's missed by 0.13, HISS's by 0.18 and r²SCAN's by 0.28. Differences within a host missed by 0.14 eV, which is 90% of their mean size, though those over 0.2 eV had the right sign in 93% of pairs. The only three in oxides (Ga₂O₃ and ZnO) were all about 0.4 eV too shallow (34 to 71% of their depth). HSE06's gaps of GaN and AlN are 8% too narrow, and the other hybrids' 5 to 16% too wide. Oxides' gaps may be further off.", "relaxation_energies": "Missed. 20 were too large by 0.17 eV on average (53% of the measured mean), as an offset and not a factor, and the other hybrids' were larger still. In GaN about 0.07 eV of that comes from how the measured ones are defined. Changes within a host were good to 28%, and those over 0.1 eV had the right sign in 96% of pairs. Ten phonon energies were 37% too low, largely as they leave out the ions beyond the cell.", "light": "Missed. All 16 energies were too low, by 0.45 eV on average (17%; DD-r²SCAN's missed by 12% and HISS's by 11%) and by up to 1.3 in ZnO, though changes over 0.2 eV within a host all had the right sign. Ten widths in GaN were within 11% on average, but their order was unreliable.", "cross_sections": "Missed badly. 30 of 44 got a value. The 16 that release under three times their relaxation energy were off by a median factor of 10, and by up to 10⁵. The other 14 were off by a median factor of about 6,000, and by up to 10¹⁰ or more, nearly all too low, as were all 7 at attractive centres.", "barriers": "Missed. The cross-sections' own had a value for only 11, which missed by 0.02 eV on average, or as much as their size. Of the 16 classical barriers on the curves, 8 were under 0.1 eV, and the rest were 0.12 to 2.3 eV. So a high barrier or a small cross-section here doesn't show that the real capture is slow."}, "known_error": "A random sample, of 69 levels of 25 defects, was repeated in HSE06 in a cell about twice as large, at one k-point. In gaps over 2 eV the levels moved by 0.3% of the gap on average, the relaxation energies by 1.5% of their mean and the barriers by 5% of theirs. In narrower gaps those were 1.3%, 7% and 27%, the last mostly in a few cases. Cross-sections typically moved under twofold, but at worst by over 10⁵ (in Ge). By the later, fuller set of those repeats, about one in nine distances between the minima, and one in seven Huang–Rhys factors, moved by 10% or more. Searching 26 crossings in all coordinates changed their barriers by about 20% of their mean, and lowered 5 by over 0.1 eV. In a small cell, VASP's HSE06 repeated 172 sums of the two relaxation energies to 0.3% of their mean in the wider gaps, and to 0.5% in the narrower. In one more it ended in another electronic state, and was 55% higher. A barrier that rests on an extended curve is rough. Searching 47 defects again, with three times the random moves, found a state that was over 0.1 eV lower at 5 of their 154 stable charges (3%), all in oxides.", "definitions": "Q is the mass-weighted distance along the straight line from the higher charge's minimum (x = 0) to the lower's (x = 1). A charge's relaxation energy is its energy at the other's structure above its own minimum. Its phonon energy is from the cell's curvature along Q about that minimum, and its Huang–Rhys factor counts the phonons in its relaxation. A barrier on the curves is the least classical energy at which the two states meet, with the carrier at its band's edge. Tunnelling or a crossing off the line can make a real activation energy far lower, and a repulsive centre's field adds to it. Marcus's is (released − λ)²/4λ, for the mean relaxation energy λ, where the two are within twofold. A capture is inverted if it releases more than the final charge's relaxation energy. Light's energies are vertical ones, between the level and that band's edge. They're given where they lie in the gap and both charges keep the carrier on the defect, and don't show that it glows. A width is at half height, for a Gaussian. It takes one vibration along the line for all those in the cell, and so is narrower than they would give wherever soft and stiff ones both take part. A cross-section is for direct capture by many phonons alone, into one final structure, and is the coefficient over √(3kT/m), with the density-of-states mass. It leaves out capture through excited or hydrogen-like states, other vibrations, Auger capture and light, so a real one can be far larger. The carrier is taken to be in its band, though many oxides trap holes by themselves. A host's atom between the sites, with an empty site beside it, has sometimes just swung aside by about 1 Å, with its bonds whole. A small v is a vacancy.", "band_gap_eV": {"HSE06": 2.86, "DD-r²SCAN": 3.99, "HISS": 4.05, "r²SCAN": 1.78}, "level_above_valence_band_eV": {"HSE06": 0.93, "DD-r²SCAN": 1.35, "HISS": 1.13, "r²SCAN": 0.49}, "distance_between_the_minima_u½Å": {"HSE06": 1.22, "DD-r²SCAN": 1.19, "HISS": 1.2, "r²SCAN": 1.14}, "longest_move_of_an_atom_Å": {"HSE06": 0.05, "DD-r²SCAN": 0.05, "HISS": 0.05, "r²SCAN": 0.04}, "part_of_each_relaxation_energy_from_ions_beyond_the_cell_eV": 0.28, "states": [{"charge": 1, "net_spin_μB": 2, "structure_in_HSE06": "One Rh lies on a 6-fold site of Sn, with 6 O at 1.95 to 1.96 Å.", "relaxation_energy_eV": {"HSE06": 0.63, "DD-r²SCAN": 0.66, "HISS": 0.7, "r²SCAN": 0.55}, "phonon_energy_meV": {"HSE06": 44, "DD-r²SCAN": 48, "HISS": 50, "r²SCAN": 42}, "Huang_Rhys_factor": {"HSE06": 11.0, "DD-r²SCAN": 12.0, "HISS": 12.0, "r²SCAN": 10.0}}, {"charge": 0, "net_spin_μB": 1, "structure_in_HSE06": "One Rh lies on a 6-fold site of Sn, with 6 O at 1.97 to 2.01 Å.", "relaxation_energy_eV": {"HSE06": 0.65, "DD-r²SCAN": 0.68, "HISS": 0.72, "r²SCAN": 0.57}, "phonon_energy_meV": {"HSE06": 46, "DD-r²SCAN": 49, "HISS": 51, "r²SCAN": 43}, "Huang_Rhys_factor": {"HSE06": 12.0, "DD-r²SCAN": 12.0, "HISS": 12.0, "r²SCAN": 10.0}}], "electron_capture": {"reaction": "Rh_Sn(+1) + e⁻ → Rh_Sn(0)", "centre": "attractive", "energy_released_eV": {"HSE06": 1.93, "DD-r²SCAN": 2.64, "HISS": 2.92, "r²SCAN": 1.28}, "Marcus's_barrier_eV": {"HSE06": 0.65, "DD-r²SCAN": 1.44, "HISS": 1.71, "r²SCAN": 0.23}, "emitted_light_eV": {"HSE06": 1.28, "DD-r²SCAN": 1.96, "HISS": 2.2, "r²SCAN": 0.71}, "its_width_at_0_K_eV": {"HSE06": 0.46, "DD-r²SCAN": 0.48, "HISS": 0.5, "r²SCAN": 0.44}, "absorbed_light_that_frees_the_carrier_eV": {"HSE06": 2.56, "DD-r²SCAN": 3.3, "HISS": 3.63}, "doubts_on_the_cross_section": "The coupling along the line is very weak, as it is where symmetry forbids it, so other vibrations, or a band just past the edge, may carry the capture. An attractive centre often captures much faster through its hydrogen-like states.", "direct_multiphonon_cross_section_at_300_K_cm²": {"HSE06": "under 1e-24", "DD-r²SCAN": "under 1e-24", "HISS": "under 1e-24", "r²SCAN": "under 1e-24"}, "in_HSE06": {"coupling_eV_per_u½Å": 0.0, "coupling_taken_at": "Rh_Sn(0)", "Sommerfeld_factor_at_300_K": 7.0}}, "hole_capture": {"reaction": "Rh_Sn(0) + h⁺ → Rh_Sn(+1)", "centre": "neutral", "energy_released_eV": {"HSE06": 0.93, "DD-r²SCAN": 1.35, "HISS": 1.13, "r²SCAN": 0.49}, "barrier_on_the_curves_eV": {"HSE06": 0.04, "HISS": 0.07, "r²SCAN": 0.0}, "Marcus's_barrier_eV": {"HSE06": 0.03, "DD-r²SCAN": 0.17, "HISS": 0.06, "r²SCAN": 0.0}, "emitted_light_eV": {"HSE06": 0.3, "DD-r²SCAN": 0.69, "HISS": 0.42}, "its_width_at_0_K_eV": {"DD-r²SCAN": 0.47}, "absorbed_light_that_frees_the_carrier_eV": {"HSE06": 1.58, "DD-r²SCAN": 2.03, "HISS": 1.85, "r²SCAN": 1.07}, "doubts_on_the_cross_section": "The coupling along the line is very weak, as it is where symmetry forbids it, so other vibrations, or a band just past the edge, may carry the capture. With the coupling at Rh_Sn(0) instead, HSE06 gives 7.5e-22 cm².", "direct_multiphonon_cross_section_at_300_K_cm²": {"HSE06": 2.5e-20, "DD-r²SCAN": 1.3e-21, "HISS": 1.3e-20, "r²SCAN": 4.4e-20}, "its_range_among_the_hybrids_in_decades": 1.3, "in_HSE06": {"coupling_eV_per_u½Å": 0.0001, "coupling_taken_at": "Rh_Sn(+1)", "Sommerfeld_factor_at_300_K": 1.0, "coefficient_at_300_K_cm³_per_s": 2.4e-13, "cross_section_cm²": {"150 K": 3.1e-20, "450 K": 2.3e-20}, "its_activation_energy_near_300_K_eV": -0.01}}, "agreement_between_methods": {"the_level_lies": {"in the gap's lower half": "HSE06, DD-r²SCAN, HISS and r²SCAN"}, "the_lower_barrier_on_the_curves_is": {"the hole's": "HSE06, DD-r²SCAN, HISS and r²SCAN"}, "the_electron's_capture_is": {"inverted": "HSE06, DD-r²SCAN, HISS and r²SCAN"}, "the_hole's_capture_is": {"inverted": "HSE06, DD-r²SCAN and HISS", "not inverted": "r²SCAN"}, "range_of_λ_among_the_hybrids_as_percent_of_its_mean": 11}, "atoms_in_HSE06": {"orbital_that_takes_the_carrier": "By Löwdin's projections at x = 0.5 and one k-point, which can make like atoms differ, it has 53% on Rh1 (mostly d), 8% on O3 (mostly p), 8% on O4 (mostly p), 8% on O6 (mostly p) and 8% on O5 (mostly p), and 1% on the half of the atoms that is furthest from the defect.", "bonds_and_near_distances_that_change_most_Å_from_+1_to_0": ["Sn3–O3 2.127 → 2.072", "Sn4–O6 2.127 → 2.072", "Sn1–O5 2.127 → 2.072", "Sn2–O4 2.127 → 2.072", "O3–Rh1 1.962 → 2.010", "O5–Rh1 1.962 → 2.010"], "columns": "atom | place at x = 0, in Å from the defect's middle | move to x = 1, in Å | moments at x = 0 and 1, in μB | Bader charges likewise", "nearest_atoms": ["Rh1 | 0.00 0.00 0.00 | 0.00 0.00 0.00 | 1.14 0.70 | 1.97 1.79", "O1 | -1.38 -1.38 0.00 | -0.02 -0.02 0.00 | 0.14 0.09 | -1.11 -1.15", "O2 | 1.38 1.38 0.00 | 0.02 0.02 0.00 | 0.14 0.09 | -1.12 -1.15", "O3 | 0.88 -0.88 1.51 | 0.01 -0.02 0.04 | 0.12 0.02 | -1.11 -1.18", "O4 | -0.88 0.88 -1.51 | -0.01 0.02 -0.04 | 0.12 0.02 | -1.11 -1.18", "O5 | -0.88 0.88 1.51 | -0.01 0.02 0.04 | 0.12 0.02 | -1.11 -1.18", "O6 | 0.88 -0.88 -1.51 | 0.01 -0.02 -0.04 | 0.12 0.02 | -1.11 -1.18", "Sn1 | -2.39 2.39 1.59 | 0.02 -0.02 0.00 | 0.00 0.00 | 2.63 2.63", "Sn2 | -2.39 2.39 -1.59 | 0.02 -0.02 0.00 | 0.00 0.00 | 2.63 2.63", "Sn3 | 2.39 -2.39 1.59 | -0.02 0.02 0.00 | 0.00 0.00 | 2.63 2.63", "Sn4 | 2.39 -2.39 -1.59 | -0.02 0.02 0.00 | 0.00 0.00 | 2.63 2.63"]}, "curves_in_HSE06": {"columns": "x | Q in u½Å | the cell's energy in eV above its own minimum, of Rh_Sn(+1) | of Rh_Sn(0). Brackets mark a point that the curve leaves out, as one charge's electrons are changing their state there or before it, and a dash one that wasn't obtained.", "points": ["-2.71 | -3.30 | 2.603 | 4.959", "-1.99 | -2.42 | 1.402 | 3.237", "-1.31 | -1.59 | 0.601 | 1.930", "-0.63 | -0.77 | 0.140 | 0.971", "0.00 | 0.00 | 0.000 | 0.366", "0.25 | 0.30 | 0.022 | 0.206", "0.50 | 0.61 | 0.087 | 0.092", "0.75 | 0.91 | 0.196 | 0.023", "1.00 | 1.22 | 0.349 | 0.000", "1.62 | 1.97 | 0.911 | 0.141", "2.27 | 2.76 | 1.789 | 0.603", "2.93 | 3.56 | (2.402) | 1.403", "3.62 | 4.40 | – | 2.603"]}, "host_crystal": {"primitive_cell_Å": ["0.0000 0.0000 3.2007", "4.7596 0.0000 0.0000", "0.0000 4.7596 0.0000"], "supercell_matrix": [[-2, 2, -1], [2, -1, -2], [-2, -2, 1]], "nearest_image_Å": 12.4, "means_over_directions_in_r²SCAN": {"optical_permittivity": 4.12, "static_permittivity": 11.2, "mean_longitudinal_optical_phonon_meV": 79}, "masses_of_one_band_and_valley_in_HSE06": {"electron": {"density_of_states": 0.23, "harmonic_mean": 0.23}, "hole": {"density_of_states": 1.4, "harmonic_mean": 1.4}}}, "run_times": ["HSE06 relaxation and search for lower electronic states in our DFT code, 3 runs (120 atoms): 26 to 35 s each on one H100.", "HSE06 in our DFT code: both charges' relaxations, the points of both curves, and the searches for lower electronic states (120 atoms): 210 s on one H100.", "HSE06 relaxation of the perfect supercell, and band edges in the primitive cell, in our DFT code (120 atoms): 16 s on one H200.", "HSE06 electron–phonon couplings with the band edges in our DFT code (120 atoms): 130 s on one H100.", "DD-r²SCAN in our DFT code: both charges' relaxations, the points of both curves, and the searches for lower electronic states (120 atoms): 234 s on one H100.", "DD-r²SCAN relaxation of the perfect supercell, and band edges in the primitive cell, in our DFT code (120 atoms): 12 s on one H200.", "HISS in our DFT code: both charges' relaxations, the points of both curves, and the searches for lower electronic states (120 atoms): 280 s on one H100.", "HISS relaxation of the perfect supercell, and band edges in the primitive cell, in our DFT code (120 atoms): 22 s on one H200.", "r²SCAN in our DFT code: both charges' relaxations, the points of both curves, and the searches for lower electronic states (120 atoms): 937 s on 32 vCPUs (AMD EPYC 9755).", "r²SCAN relaxation of the perfect supercell, and band edges in the primitive cell, in our DFT code (120 atoms): 14 s on 32 vCPUs (Intel Xeon)."]}